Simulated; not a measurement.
{"formula": "TbNiSb2", "space_group": "P4/nmm", "property": "electron–phonon coupling and superconductivity", "method": {"name": "An attempt at harmonic phonons and their coupling to the electrons by linear response in r²SCAN, without spin–orbit coupling", "program": "our DFT code", "known_error": "In our tests, several metals that have been made had an imaginary phonon in PBEsol, and of the 48 that didn't, three had one in r²SCAN."}, "notes": ["The remaining notes are on the crystal's structure and ground state.", "Tb is calculated as trivalent, with its 4f electrons held in the core, so their moment and levels are left out. Its PAW file is pslibrary's, regenerated with an added f projector that was set by agreement with VASP.", "The ground state's values with spin–orbit coupling are our DFT code's without it, plus the changes that VASP finds in r²SCAN, since our DFT code can't add it with our PAW files that hold 4f electrons in the core."], "structure": {"origin_choice": 2, "cell": {"a": 4.337, "c": 9.461}, "sites": [["Tb", "2c", 0.25, 0.25, 0.2389], ["Ni", "2a", 0.75, 0.25, 0], ["Sb", "2b", 0.75, 0.25, 0.5], ["Sb", "2c", 0.25, 0.25, 0.8629]], "relaxed_in": "r²SCAN", "starting_structure": "a calculated one from the Materials Project"}, "values": {"electron_phonon_coupling_lambda": null, "superconducting_temperature_without_4f_moments_K": null}, "ground_state": {"method": "r²SCAN", "program": "our DFT code", "energy_above_hull_meV_per_atom": 58, "magnetic_order_without_4f_moments": "none"}, "notes_on_the_results": {"notes": ["No value is given. In r²SCAN it has an imaginary harmonic phonon, of 4.3i meV at q = (0.25, 0.25, 0.5) in the reciprocal axes of the cell that is given. The crystal may distort, or be held by its atoms' own motion, or the functional may be wrong. A mode this small can also come from too few k-points. In that phonon, Ni has 67% of the atoms' mean square displacement and Sb 32%. That displacement is 80% in the plane of a and b and 20% along c. Of the mean square motion between Ni and its nearest neighbours (Sb), 3% is along the bonds and the rest across them."]}, "run_times": {"this_property": ["Our DFT code, r²SCAN single point, 2 runs (8 atoms): 9 s (64 k-points) and 30 s (486 k-points) on 4 vCPUs (Intel Xeon).", "Our DFT code, r²SCAN relaxation (8 atoms, 216 k-points, 4 steps): 16 s on 4 vCPUs (Intel Xeon).", "Our DFT code, r²SCAN relaxation (8 atoms, 486 k-points, 4 steps): 19 s on 16 vCPUs (Intel Xeon).", "Our DFT code, r²SCAN DFPT electron–phonon coupling with its ground state, Boltzmann resistivity and Eliashberg equations, stopped early after an imaginary phonon (8 atoms, 216 k-points, 8-point q-mesh): 79 s on 60 vCPUs (AMD EPYC).", "Together these used 88 vCPU-minutes."]}}